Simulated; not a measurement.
{"subject": "A step of wet etching: the Si–N bond of SiH(OH)₂–NHSiH₃, attacked in water by H₃PO₄, with 3 further water molecules", "context": "The cluster is a free molecule that stands for one site of silicon nitride, with no lattice to hold it. The etchant is met in hot phosphoric acid. Clusters and etchants are crossed systematically, so this needn't be a workable etch, and one step's rate isn't a film's etch rate.", "cluster_smiles": "O[SiH:1](O)[NH:2][SiH3]", "etchant_smiles": "[OH:3]P(O)(O)=O", "numbered_atoms": "1 is the centre, 2 leaves it, and 3 or an atom like it attacks. Protons on N, O, S and halogens are free to move, so the names are of the starting forms.", "total_charge": 0, "method": {"search": "A learned potential (OrbMol-v2), with a correction for the solvent that we fitted to DFT, searched at random for the complexes, intermediates and saddles, with protons passing directly or by way of the other molecules. It kept only paths on which the named etchant breaks the named bond, though a water may bind the centre too, and which leave the cluster's other bonds whole. So an attack by another of the molecules, on another bond or on a capping group may be faster. Most of that search ran on a quicker network that we taught to copy the potential, which then refined the lowest. All structures are closed shells, so no path by way of radicals, or of the solid's own electrons and holes, was searched.", "structures_and_vibrations": "B3LYP-D4 in PySCF, in a C-PCM continuum of water with SMD's radii (but at least 2 Å for metals), then converged the lowest candidates, followed each saddle downhill to both its ends by relaxations in short steps, and gave the vibrations, by differences of its forces. Its basis is def2-SVP on H to F, and def2-TZVP on heavier atoms without the main groups' f functions, with diffuse functions on N, chalcogens and halogens. Every structure, vibration and energy here is from DFT or beyond. ", "energies": "Final energies are single points by PySCF, in the def2-TZVPD basis with density fitting, in SMD's continuum of water at 25 °C, with SMD18's radii for Br and I and at least 2 Å for each metal. Elements past Kr have def2's scalar-relativistic core potentials, and there is no other relativity, no spin–orbit coupling and no counterpoise correction. The second continuum is C-PCM, with 1.2 times the van der Waals radii (1.32 Å for H, and at least 2.4 Å for metals) and no surface tensions. The values in a vacuum are on the same structures. There most ions with two or more negative charges don't bind their last electrons, which only the basis holds in. CCSD(T) is a composite estimate of its basis limit in a vacuum, with ωB97M-V's solvation energy added: Hartree–Fock in quadruple zeta, MP2's correlation extrapolated from triple and quadruple zeta (both by PySCF), and Psi4's DLPNO-CCSD(T) less its local MP2 in triple zeta, with its normal cut-offs, but for a tight one on pairs and looser ones on triples. The bases are jun-cc-pV(n+d)Z for H, B to F and Al to Cl, cc-pwCVnZ for the d block, and aug-cc-pwCVnZ less its highest diffuse shell for the heavier p block, with core potentials from Cu on. The d block's outer cores and the heavier p block's d shells are correlated, and other cores are frozen. On 14 small reactions of ours, the local approximation was 0.014 eV (0.6% of their mean size) from canonical CCSD(T) on average, and at most 0.04 eV (3%), and bound every complex a little too weakly.", "charges_and_bond_orders": "Charges, Wiberg's bond orders (both in intrinsic atomic orbitals) and frontier levels are ωB97M-V's in SMD. Atoms are numbered by their lines in that point's own structure, and angles are in degrees.", "free_energies": "A free energy adds to each method's energy the zero-point and thermal terms of a rigid rotor and harmonic oscillator, with Grimme's free-rotor entropy for soft modes, at 1 mol/L. Each state is the lowest arrangement that was found for it, with no symmetry number or entropy of conformers, so values are for one bond. Changes of conformer and of hydrogen bonds, the moves of protons away from an intermediate's centre or within the reactants' and products' complexes, and a metal's uptake of water are all taken to be fast.", "barriers_and_rates": "The barrier is the largest rise in free energy along the path, from the separate reactants, their complex, or any intermediate that is reached before that rise's top. B3LYP-D4, with estimated thermal terms, judges which minima off the path are so reached. But where such a minimum seemed deep enough to raise the barrier, and its way in lay within about 30 kJ/mol of that top, ωB97M-V at 25 °C settles it for all methods. Every method's barrier is along the path that is lowest by ωB97M-V, which needn't be its own lowest. Rates are Eyring's, with no tunnelling or recrossing. The continuum is that of pure water at 25 °C at every temperature, which is a rough stand-in for a hot or concentrated bath, and its own entropy is counted in the energy. Bringing molecules together costs a gas's entropy here, so a barrier from the separate reactants probably grows too fast with temperature, by roughly 15 kJ/mol in 100 K, and these rates give no reliable activation energy."}, "known_errors": "These calculations missed their check against measurements, in every method. On 31 measured rates of molecules in water, ωB97M-V's barriers are 13 kJ/mol (17%) off on average, which is over a hundredfold in rate. It orders 49 of 53 clearly different pairs of molecules' rates rightly, but its differences are about as far off as the measured ones are large. Against 19 etch rates of Si, Ge and their compounds, each taken as one site's barrier, it's 27 kJ/mol (30%) off, and orders only 16 of 21 clear pairs rightly, so it doesn't predict selectivities. Its 22 activation energies are 30 kJ/mol (51%) too low on average. No molecule tested an oxidation, fluoride's attack on Si, or any bond of Si or Ge but Si–O, and nothing tested HfO₂, ZrO₂, a low-k film or any III–V compound but AlN. For Si–N bonds, ωB97M-V's barriers are 38 kJ/mol (40%) too low on average against six etch rates of silicon nitride, and they wrongly make it faster than silica in dilute HF. In our own tests, three new searches in place of the one, with an earlier and less thorough way of following them up, moved 102 barriers by 4 kJ/mol (6%) on average, 13 of them by over 10, and by at most 26. Converging and vibrating the structures again in a triple-zeta basis on every atom moved 21 smaller cases' barriers by 1.2 kJ/mol (1.4%) on average, and by at most 4. The forces leave out the grid's response. Adding it, on a finer grid, moved 34 structures' free energies by 0.3 kJ/mol on average (0.4% of a typical barrier), and by at most 3.", "separate_reactants": {"about": "The zero of every level is the cluster alone at 1 mol/L, and the etchant together with its waters at 1 mol/L, each in the continuum.", "cluster": {"centre": "Si2", "centre's_charge": 1.65, "centre's_neighbours": [{"atoms": "Si2–N4", "group": "NH(Si), which leaves", "length_ang": 1.708, "bond_order": 0.79, "charge": -1.21, "hydrogen_bonds_accepted": 0}, {"atoms": "Si2–O1", "group": "OH", "length_ang": 1.649, "bond_order": 0.76, "charge": -0.91, "hydrogen_bonds_accepted": 0, "angle_from_the_leaving_atom": 112}, {"atoms": "Si2–O3", "group": "OH", "length_ang": 1.65, "bond_order": 0.73, "charge": -0.92, "hydrogen_bonds_accepted": 0, "angle_from_the_leaving_atom": 103}, {"atoms": "Si2–H7", "group": "H", "length_ang": 1.475, "bond_order": 0.84, "charge": -0.22, "angle_from_the_leaving_atom": 116}], "highest_filled_eV": -9.888, "lowest_empty_eV": 0.871}, "etchant_with_its_waters": {"molecules": "H₃PO₄ + 3 H₂O", "highest_filled_eV": -11.023, "imaginary_modes_counted_as_real_per_cm": ["14i"]}}, "mechanism": "associative: the centre takes a new group, and the bond breaks afterwards", "lowest_path_found": [{"point": "the reactants' complex", "molecules": "Si₂H₈NO₂⁺ + H₂PO₄⁻ + 3 H₂O", "free_energy_at_25_C_kJ_per_mol": {"ωB97M-V": 30.4, "PBE0-D3(BJ)": 17.9, "r²SCAN-D4": 19.9, "LC-ωPBE-D3(BJ)": 26.4, "ωB97M-V in C-PCM": 28.0}, "energy_without_thermal_terms_by_ωB97M-V_kJ_per_mol": -43.3, "centre": "Si2", "centre's_charge": 1.63, "centre's_neighbours": [{"atoms": "Si2–N4", "group": "NH₂(Si), which leaves", "length_ang": 1.829, "bond_order": 0.57, "charge": -0.99, "hydrogen_bonds_accepted": 0}, {"atoms": "Si2–O1", "group": "OH", "length_ang": 1.617, "bond_order": 0.83, "charge": -0.93, "hydrogen_bonds_accepted": 0, "angle_from_the_leaving_atom": 105}, {"atoms": "Si2–O3", "group": "OH", "length_ang": 1.617, "bond_order": 0.83, "charge": -0.92, "hydrogen_bonds_accepted": 0, "angle_from_the_leaving_atom": 107}, {"atoms": "Si2–H15", "group": "H", "length_ang": 1.466, "bond_order": 0.88, "charge": -0.17, "angle_from_the_leaving_atom": 108}]}, {"point": "saddle 1", "what": "Between the two ends of its descents, Si2–O8 forms and H22 moves from O8 to O13.", "unstable_mode_per_cm": "587i", "that_mode_mostly_changes": ["O13–H22", "O8–H22"], "free_energy_at_25_C_kJ_per_mol": {"ωB97M-V": 42.7, "PBE0-D3(BJ)": 38.0, "r²SCAN-D4": 30.4, "LC-ωPBE-D3(BJ)": 40.9, "ωB97M-V in C-PCM": 49.8}, "energy_without_thermal_terms_by_ωB97M-V_kJ_per_mol": -32.5, "centre": "Si2", "centre's_charge": 1.6, "centre's_neighbours": [{"atoms": "Si2–N4", "group": "NH₂(Si), which leaves", "length_ang": 1.973, "bond_order": 0.43, "charge": -0.94, "hydrogen_bonds_accepted": 0}, {"atoms": "Si2–O1", "group": "OH", "length_ang": 1.649, "bond_order": 0.75, "charge": -0.92, "hydrogen_bonds_accepted": 0, "angle_from_the_leaving_atom": 89}, {"atoms": "Si2–O3", "group": "OH", "length_ang": 1.645, "bond_order": 0.77, "charge": -0.94, "hydrogen_bonds_accepted": 0, "angle_from_the_leaving_atom": 89}, {"atoms": "Si2–O8", "group": "OH(P)", "length_ang": 1.942, "bond_order": 0.39, "charge": -0.87, "hydrogen_bonds_accepted": 0, "angle_from_the_leaving_atom": 177}, {"atoms": "Si2–H15", "group": "H", "length_ang": 1.471, "bond_order": 0.82, "charge": -0.23, "angle_from_the_leaving_atom": 91}], "other_changing_bonds": [{"atoms": "O8–H22", "length_ang": 1.174, "bond_order": 0.45}, {"atoms": "O13–H22", "length_ang": 1.253, "bond_order": 0.38}]}, {"point": "intermediate 1", "what": "an adduct", "molecules": "Si₂H₁₀PNO₆ + 3 H₂O", "free_energy_at_25_C_kJ_per_mol": {"ωB97M-V": 1.3, "PBE0-D3(BJ)": 1.1, "r²SCAN-D4": -3.2, "LC-ωPBE-D3(BJ)": 2.0, "ωB97M-V in C-PCM": -0.6}, "energy_without_thermal_terms_by_ωB97M-V_kJ_per_mol": -78.8, "centre": "Si2", "centre's_charge": 1.6, "centre's_neighbours": [{"atoms": "Si2–N4", "group": "NH₂(Si), which leaves", "length_ang": 2.02, "bond_order": 0.39, "charge": -0.94, "hydrogen_bonds_accepted": 0}, {"atoms": "Si2–O1", "group": "OH", "length_ang": 1.66, "bond_order": 0.73, "charge": -0.92, "hydrogen_bonds_accepted": 0, "angle_from_the_leaving_atom": 86}, {"atoms": "Si2–O3", "group": "OH", "length_ang": 1.657, "bond_order": 0.74, "charge": -0.93, "hydrogen_bonds_accepted": 0, "angle_from_the_leaving_atom": 87}, {"atoms": "Si2–O8", "group": "O(P)", "length_ang": 1.833, "bond_order": 0.48, "charge": -0.97, "hydrogen_bonds_accepted": 1, "angle_from_the_leaving_atom": 177}, {"atoms": "Si2–H15", "group": "H", "length_ang": 1.473, "bond_order": 0.82, "charge": -0.24, "angle_from_the_leaving_atom": 88}]}, {"point": "saddle 2", "what": "Between the two ends of its descents, Si2–N4 breaks.", "unstable_mode_per_cm": "95i", "that_mode_mostly_changes": ["Si2–N4"], "free_energy_at_25_C_kJ_per_mol": {"ωB97M-V": 9.8, "PBE0-D3(BJ)": 8.7, "r²SCAN-D4": 5.0, "LC-ωPBE-D3(BJ)": 12.4, "ωB97M-V in C-PCM": 4.0}, "energy_without_thermal_terms_by_ωB97M-V_kJ_per_mol": -63.6, "centre": "Si2", "centre's_charge": 1.64, "centre's_neighbours": [{"atoms": "Si2–N4", "group": "NH₂(Si), which leaves", "length_ang": 2.504, "bond_order": 0.18, "charge": -0.99, "hydrogen_bonds_accepted": 0}, {"atoms": "Si2–O1", "group": "OH", "length_ang": 1.658, "bond_order": 0.71, "charge": -0.87, "hydrogen_bonds_accepted": 1, "angle_from_the_leaving_atom": 85}, {"atoms": "Si2–O3", "group": "OH", "length_ang": 1.633, "bond_order": 0.78, "charge": -0.92, "hydrogen_bonds_accepted": 0, "angle_from_the_leaving_atom": 80}, {"atoms": "Si2–O8", "group": "O(P)", "length_ang": 1.708, "bond_order": 0.6, "charge": -0.98, "hydrogen_bonds_accepted": 0, "angle_from_the_leaving_atom": 174}, {"atoms": "Si2–H15", "group": "H", "length_ang": 1.46, "bond_order": 0.85, "charge": -0.21, "angle_from_the_leaving_atom": 76}]}, {"point": "the products' complex", "molecules": "SiH₄PO₆⁻ + SiH₆N⁺ + 3 H₂O", "free_energy_at_25_C_kJ_per_mol": {"ωB97M-V": -37.1, "PBE0-D3(BJ)": -43.5, "r²SCAN-D4": -46.9, "LC-ωPBE-D3(BJ)": -38.3, "ωB97M-V in C-PCM": -38.8}, "energy_without_thermal_terms_by_ωB97M-V_kJ_per_mol": -112.3, "centre": "Si2", "centre's_charge": 1.68, "centre's_neighbours": [{"atoms": "Si2–N4", "group": "NH₃(Si), which leaves", "length_ang": 4.532, "bond_order": 0, "charge": -0.79, "hydrogen_bonds_accepted": 0}, {"atoms": "Si2–O1", "group": "OH", "length_ang": 1.634, "bond_order": 0.77, "charge": -0.94, "hydrogen_bonds_accepted": 0}, {"atoms": "Si2–O3", "group": "OH", "length_ang": 1.629, "bond_order": 0.79, "charge": -0.94, "hydrogen_bonds_accepted": 0}, {"atoms": "Si2–O8", "group": "O(P)", "length_ang": 1.658, "bond_order": 0.68, "charge": -0.99, "hydrogen_bonds_accepted": 0}, {"atoms": "Si2–H15", "group": "H", "length_ang": 1.468, "bond_order": 0.85, "charge": -0.22}]}], "barrier": {"at_25_C_kJ_per_mol": {"ωB97M-V": 42.7, "PBE0-D3(BJ)": 38.0, "r²SCAN-D4": 30.4, "LC-ωPBE-D3(BJ)": 40.9, "ωB97M-V in C-PCM": 49.8}, "range_over_the_methods_kJ_per_mol": 19.4, "that_range_as_percent_of_ωB97M-V's_barrier": 45, "by_ωB97M-V_it_runs": "from the separate reactants to saddle 1", "its_parts_by_ωB97M-V_kJ_per_mol": {"energy_in_a_vacuum": -50.9, "the_continuum": 18.4, "zero_point_energy": 14.1, "thermal_enthalpy": -6.4, "minus_T_times_entropy": 67.6}, "the_same_rise_by_the_structures'_B3LYP-D4_kJ_per_mol": 38.3}, "rates": [{"celsius": 25, "barrier_by_ωB97M-V_kJ_per_mol": 42.7, "log10_of_the_rate_per_second_with_1_mol_per_L_of_etchant": {"ωB97M-V": 5.3, "PBE0-D3(BJ)": 6.1, "r²SCAN-D4": 7.5, "LC-ωPBE-D3(BJ)": 5.6, "ωB97M-V in C-PCM": 4.1}, "log10_of_the_dilute_rate_constant_from_the_separate_reactants_by_ωB97M-V_L_per_mol_s": 5.3}, {"celsius": 80, "barrier_by_ωB97M-V_kJ_per_mol": 55.0, "log10_of_the_rate_per_second_with_1_mol_per_L_of_etchant": {"ωB97M-V": 4.7, "PBE0-D3(BJ)": 5.4, "r²SCAN-D4": 6.6, "LC-ωPBE-D3(BJ)": 5.0, "ωB97M-V in C-PCM": 3.7}}, {"celsius": 160, "barrier_by_ωB97M-V_kJ_per_mol": 72.9, "log10_of_the_rate_per_second_with_1_mol_per_L_of_etchant": {"ωB97M-V": 4.2, "PBE0-D3(BJ)": 4.7, "r²SCAN-D4": 5.7, "LC-ωPBE-D3(BJ)": 4.4, "ωB97M-V in C-PCM": 3.3}}], "another_path": {"mechanism": "associative: the centre takes a new group, and the bond breaks afterwards", "points": ["the reactants' complex", {"point": "saddle 3", "what": "Between the two ends of its descents, Si2–O8 forms.", "unstable_mode_per_cm": "64i", "that_mode_mostly_changes": ["Si2–O8"], "free_energy_at_25_C_kJ_per_mol": {"ωB97M-V": 47.8, "PBE0-D3(BJ)": 45.0, "r²SCAN-D4": 41.1, "LC-ωPBE-D3(BJ)": 47.8, "ωB97M-V in C-PCM": 48.6}, "energy_without_thermal_terms_by_ωB97M-V_kJ_per_mol": -29.8, "centre": "Si2", "centre's_charge": 1.61, "centre's_neighbours": [{"atoms": "Si2–N4", "group": "NH₂(Si), which leaves", "length_ang": 1.885, "bond_order": 0.51, "charge": -0.94, "hydrogen_bonds_accepted": 0}, {"atoms": "Si2–O1", "group": "OH", "length_ang": 1.635, "bond_order": 0.78, "charge": -0.91, "hydrogen_bonds_accepted": 0, "angle_from_the_leaving_atom": 96}, {"atoms": "Si2–O3", "group": "OH", "length_ang": 1.628, "bond_order": 0.79, "charge": -0.92, "hydrogen_bonds_accepted": 0, "angle_from_the_leaving_atom": 96}, {"atoms": "Si2–O8", "group": "OH(P)", "length_ang": 2.332, "bond_order": 0.2, "charge": -0.85, "hydrogen_bonds_accepted": 0, "angle_from_the_leaving_atom": 177}, {"atoms": "Si2–H15", "group": "H", "length_ang": 1.463, "bond_order": 0.84, "charge": -0.2, "angle_from_the_leaving_atom": 98}]}, {"point": "intermediate 2", "what": "an adduct", "molecules": "Si₂H₁₀PNO₆ + 3 H₂O", "free_energy_at_25_C_kJ_per_mol": {"ωB97M-V": 41.9, "PBE0-D3(BJ)": 40.2, "r²SCAN-D4": 36.0, "LC-ωPBE-D3(BJ)": 41.6, "ωB97M-V in C-PCM": 45.5}, "energy_without_thermal_terms_by_ωB97M-V_kJ_per_mol": -32.4, "centre": "Si2", "centre's_charge": 1.6, "centre's_neighbours": [{"atoms": "Si2–N4", "group": "NH₂(Si), which leaves", "length_ang": 1.915, "bond_order": 0.48, "charge": -0.94, "hydrogen_bonds_accepted": 0}, {"atoms": "Si2–O1", "group": "OH", "length_ang": 1.629, "bond_order": 0.79, "charge": -0.93, "hydrogen_bonds_accepted": 0, "angle_from_the_leaving_atom": 93}, {"atoms": "Si2–O3", "group": "OH", "length_ang": 1.633, "bond_order": 0.78, "charge": -0.92, "hydrogen_bonds_accepted": 0, "angle_from_the_leaving_atom": 93}, {"atoms": "Si2–O8", "group": "OH(P)", "length_ang": 2.171, "bond_order": 0.26, "charge": -0.83, "hydrogen_bonds_accepted": 0, "angle_from_the_leaving_atom": 177}, {"atoms": "Si2–H15", "group": "H", "length_ang": 1.466, "bond_order": 0.83, "charge": -0.21, "angle_from_the_leaving_atom": 96}]}, {"point": "saddle 4", "what": "Between the two ends of its descents, H22 moves from O8 to O13.", "unstable_mode_per_cm": "524i", "that_mode_mostly_changes": ["O13–H22", "O8–H22"], "free_energy_at_25_C_kJ_per_mol": {"ωB97M-V": 44.9, "PBE0-D3(BJ)": 38.4, "r²SCAN-D4": 31.4, "LC-ωPBE-D3(BJ)": 40.1, "ωB97M-V in C-PCM": 54.6}, "energy_without_thermal_terms_by_ωB97M-V_kJ_per_mol": -32.1, "centre": "Si2", "centre's_charge": 1.6, "centre's_neighbours": [{"atoms": "Si2–N4", "group": "NH₂(Si), which leaves", "length_ang": 1.971, "bond_order": 0.43, "charge": -0.94, "hydrogen_bonds_accepted": 0}, {"atoms": "Si2–O1", "group": "OH", "length_ang": 1.66, "bond_order": 0.73, "charge": -0.91, "hydrogen_bonds_accepted": 0, "angle_from_the_leaving_atom": 88}, {"atoms": "Si2–O3", "group": "OH", "length_ang": 1.647, "bond_order": 0.76, "charge": -0.92, "hydrogen_bonds_accepted": 0, "angle_from_the_leaving_atom": 89}, {"atoms": "Si2–O8", "group": "OH(P)", "length_ang": 1.911, "bond_order": 0.41, "charge": -0.87, "hydrogen_bonds_accepted": 0, "angle_from_the_leaving_atom": 178}, {"atoms": "Si2–H15", "group": "H", "length_ang": 1.471, "bond_order": 0.82, "charge": -0.23, "angle_from_the_leaving_atom": 91}], "other_changing_bonds": [{"atoms": "O8–H22", "length_ang": 1.175, "bond_order": 0.44}, {"atoms": "O13–H22", "length_ang": 1.245, "bond_order": 0.38}]}, "intermediate 1", "saddle 2", "the products' complex"], "barrier_at_25_C_kJ_per_mol": {"ωB97M-V": 47.8, "PBE0-D3(BJ)": 45.0, "r²SCAN-D4": 41.1, "LC-ωPBE-D3(BJ)": 47.8, "ωB97M-V in C-PCM": 54.6}}, "net_reaction": {"about": "That bond's reaction with the neutral reagent, between separate molecules in the continuum with no explicit water, each at 1 mol/L but for water, which is pure. Against eight measured equilibria, ωB97M-V's net reactions are 28 kJ/mol (109%) too favourable for the four in which HF replaces a borate's OH, and 6 (47%) off on average for the rest.", "smiles": "O=P(O)(O)O + O[SiH](O)N[SiH3] >> N[SiH3] + O=P(O)(O)O[SiH](O)O", "free_energy_at_25_C_kJ_per_mol": {"ωB97M-V": -30.3, "PBE0-D3(BJ)": -27.8, "r²SCAN-D4": -31.1, "LC-ωPBE-D3(BJ)": -28.3, "CCSD(T)": -30.7, "ωB97M-V in C-PCM": -35.9}, "energy_without_thermal_terms_by_ωB97M-V_kJ_per_mol": -35.1}, "starts_in_the_search": 9687, "series": ["Si(OH)₂R–NHSiH₃, in which what changes is the group R on the centre", "SiH(OH)₂–NHSiH₃ with each etchant"], "structures_ang": {"the separate cluster": ["O 0.982 -0.563 -2.240", "Si -0.048 -0.750 -0.965", "O -1.412 0.172 -1.075", "N 0.648 -0.229 0.505", "Si -0.038 0.747 1.766", "H 1.426 0.293 -2.352", "H -0.391 -2.183 -1.034", "H -2.083 -0.057 -1.736", "H 1.610 -0.528 0.670", "H -1.376 0.244 2.165", "H -0.198 2.170 1.367", "H 0.881 0.684 2.928"], "the reactants' complex": ["O -0.886 2.592 -0.675", "Si 0.643 2.140 -0.399", "O 1.089 1.917 1.139", "N 0.834 0.533 -1.250", "Si 0.710 0.441 -3.063", "O -2.392 -0.641 1.822", "P -2.401 -0.562 0.228", "O -1.127 -1.152 -0.327", "O -3.577 -1.581 -0.150", "O -2.747 0.828 -0.231", "O 0.045 0.022 2.701", "O 0.889 -2.063 1.220", "O 2.975 -0.938 -0.182", "H -1.638 1.939 -0.503", "H 1.564 3.095 -1.022", "H 0.683 1.234 1.742", "H 0.082 -0.117 -0.870", "H -0.699 0.716 -3.400", "H 1.620 1.466 -3.610", "H 1.120 -0.925 -3.437", "H 1.729 0.077 -0.927", "H 2.335 -1.425 0.390", "H -4.473 -1.240 0.012", "H 0.109 -1.872 0.636", "H 0.243 0.067 3.649", "H -1.534 -0.330 2.231", "H 0.812 -2.991 1.488", "H 0.472 -0.804 2.355", "H 3.523 -0.426 0.432"], "saddle 1": ["O -1.675 0.327 0.099", "Si -0.973 -1.165 0.090", "O -0.793 -2.012 -1.308", "N -2.768 -1.957 0.301", "Si -4.100 -1.262 -0.711", "O 3.238 -0.426 -0.739", "P 1.786 -0.075 -1.300", "O 0.812 -0.408 -0.032", "O 1.679 1.394 -1.594", "O 1.458 -1.065 -2.374", "O -0.065 2.573 0.069", "O 3.941 1.264 1.273", "O 1.297 1.052 1.841", "H -1.119 1.140 0.057", "H -0.543 -1.748 1.370", "H 0.026 -1.807 -1.828", "H -2.677 -2.967 0.133", "H -5.130 -2.315 -0.856", "H -3.548 -0.896 -2.027", "H -4.644 -0.102 0.017", "H 3.568 0.203 -0.043", "H 1.055 0.249 0.909", "H -3.025 -1.880 1.294", "H -0.369 3.459 -0.177", "H 0.581 2.280 -0.629", "H 4.593 0.927 1.908", "H 4.269 2.139 1.006", "H 2.273 1.220 1.768", "H 0.854 1.860 1.485"], "intermediate 1": ["O 0.376 2.261 0.944", "Si 0.494 1.235 -0.355", "O 1.644 0.042 -0.367", "N 1.935 2.479 -1.031", "Si 3.171 3.035 0.159", "O -0.726 -1.569 2.049", "P -1.455 -0.250 1.576", "O -0.859 0.125 0.189", "O -2.968 -0.616 1.365", "O -1.335 0.841 2.583", "O -3.423 -2.712 -0.103", "O 0.727 -2.578 0.117", "O -1.284 -2.007 -1.637", "H -0.229 1.965 1.660", "H -0.248 1.512 -1.597", "H 1.358 -0.870 -0.150", "H 1.459 3.294 -1.436", "H 2.643 4.245 0.817", "H 3.437 1.950 1.119", "H 4.405 3.359 -0.594", "H 2.378 2.010 -1.830", "H -1.261 -1.852 -2.593", "H -3.170 -1.439 0.802", "H 1.206 -3.418 0.183", "H -4.276 -2.665 -0.563", "H -0.163 -2.028 1.349", "H 0.107 -2.650 -0.644", "H -2.737 -2.571 -0.799", "H -1.205 -1.126 -1.213"], "saddle 2": ["O -0.752 1.669 -0.484", "Si 0.018 0.318 -1.059", "O 1.375 -0.146 -0.277", "N 1.642 1.953 -2.038", "Si 2.915 2.506 -0.957", "O -2.022 -2.880 0.614", "P -1.966 -1.395 0.634", "O -1.148 -0.831 -0.570", "O -3.399 -0.778 0.578", "O -1.326 -0.795 1.949", "O -3.402 1.760 0.162", "O 1.152 -1.669 1.994", "O 0.317 -4.132 1.331", "H -0.322 2.530 -0.577", "H -0.040 0.063 -2.495", "H 1.319 -0.723 0.523", "H 1.097 2.704 -2.472", "H 2.303 2.879 0.339", "H 3.892 1.411 -0.786", "H 3.620 3.699 -1.496", "H 1.996 1.380 -2.808", "H -0.378 -1.095 2.110", "H -3.451 0.233 0.417", "H -0.549 -3.764 1.024", "H -2.459 1.846 -0.122", "H 1.001 -2.636 1.807", "H 1.768 -1.609 2.740", "H -3.929 2.005 -0.615", "H 0.731 -4.502 0.537"], "the products' complex": ["O -1.501 1.178 1.785", "Si -1.255 -0.363 2.269", "O 0.095 -0.463 3.175", "N 0.237 2.196 -1.162", "Si 0.640 2.315 -2.936", "O 0.716 -0.387 -0.460", "P -0.504 -1.285 -0.528", "O -1.148 -1.350 0.942", "O -1.564 -0.902 -1.513", "O -0.075 -2.786 -0.795", "O 2.274 -0.923 1.636", "O 1.847 -3.538 0.848", "O -2.499 1.525 -0.716", "H -1.964 1.350 0.924", "H -2.367 -0.867 3.083", "H 0.969 -0.567 2.715", "H 0.492 1.232 -0.796", "H 0.252 3.670 -3.369", "H 2.092 2.081 -3.036", "H -0.157 1.259 -3.585", "H 0.653 -3.117 -0.179", "H -0.786 2.279 -0.989", "H 0.713 2.898 -0.580", "H 3.118 -0.450 1.691", "H 1.833 -0.632 0.792", "H 2.117 -2.674 1.240", "H 1.502 -4.059 1.590", "H -3.413 1.752 -0.941", "H -2.316 0.630 -1.105"], "saddle 3": ["O -0.386 -1.472 0.663", "Si -1.656 -0.697 -0.016", "O -1.841 -0.808 -1.630", "N -2.934 -2.012 0.420", "Si -2.972 -3.511 -0.638", "O 1.906 -0.399 -0.685", "P 1.090 0.723 -1.490", "O -0.161 1.026 -0.500", "O 1.915 1.959 -1.671", "O 0.467 0.057 -2.680", "O 2.833 3.053 0.599", "O 3.566 0.482 1.150", "O 0.387 2.431 1.608", "H 0.513 -1.209 0.378", "H -2.252 0.425 0.709", "H -1.075 -0.491 -2.183", "H -2.791 -2.283 1.404", "H -1.574 -3.871 -0.927", "H -3.743 -3.151 -1.839", "H -3.652 -4.549 0.162", "H 2.543 -0.054 0.023", "H 0.046 1.587 0.326", "H -3.870 -1.578 0.415", "H 3.334 3.877 0.507", "H 2.559 2.770 -0.314", "H 3.264 0.229 2.036", "H 3.432 1.459 1.097", "H 1.265 2.820 1.374", "H -0.215 3.185 1.703"], "intermediate 2": ["O -1.779 0.558 0.345", "Si -1.232 -0.964 0.149", "O -1.023 -1.591 -1.344", "N -2.977 -1.734 0.323", "Si -4.089 -1.587 -1.116", "O 3.166 -0.346 -0.872", "P 1.728 0.220 -1.255", "O 0.791 -0.187 0.021", "O 1.762 1.716 -1.350", "O 1.194 -0.587 -2.398", "O -0.311 2.771 0.027", "O 4.239 1.105 1.130", "O 1.697 0.816 2.209", "H -1.194 1.357 0.226", "H -0.659 -1.646 1.313", "H -0.213 -1.311 -1.852", "H -2.869 -2.730 0.559", "H -3.759 -2.701 -2.021", "H -3.863 -0.266 -1.726", "H -5.466 -1.708 -0.592", "H 3.634 0.189 -0.174", "H 1.113 0.200 0.915", "H -3.420 -1.321 1.156", "H -0.787 3.401 -0.535", "H 0.465 2.471 -0.515", "H 5.015 0.734 1.581", "H 4.492 2.012 0.889", "H 1.704 0.175 2.937", "H 2.644 0.953 1.971"], "saddle 4": ["O -0.319 -1.347 0.871", "Si -1.400 -0.484 -0.046", "O -1.639 -0.851 -1.634", "N -2.770 -1.824 0.417", "Si -2.673 -3.432 -0.415", "O 1.994 -0.300 -1.288", "P 1.012 0.899 -1.649", "O -0.097 0.855 -0.446", "O 1.706 2.224 -1.561", "O 0.295 0.525 -2.910", "O 2.709 2.745 0.852", "O 3.227 0.042 1.025", "O 0.163 2.409 1.389", "H 0.587 -1.007 0.898", "H -2.185 0.570 0.615", "H -1.041 -0.398 -2.280", "H -2.752 -1.941 1.438", "H -1.255 -3.770 -0.620", "H -3.412 -3.308 -1.684", "H -3.322 -4.421 0.474", "H 2.474 -0.198 -0.408", "H 0.020 1.636 0.424", "H -3.687 -1.400 0.222", "H 3.268 3.531 0.947", "H 2.468 2.663 -0.112", "H 2.726 -0.335 1.765", "H 3.141 1.019 1.124", "H 1.127 2.686 1.345", "H -0.365 3.213 1.246"]}, "run_times": ["search by a learned potential (OrbMol-v2) plus a model of solvation (29 atoms): 560 s on 32 vCPUs (Intel Xeon).", "convergence of saddles, with the descents to their ends, by B3LYP-D4 in C-PCM water, in PySCF, 4 runs (29 atoms): 522 to 1,925 s each on 16 vCPUs (AMD EPYC, Intel Xeon).", "relaxation of the lowest candidates by B3LYP-D4 in C-PCM water, in PySCF, 4 runs (29 atoms): 385 to 600 s each on 16 vCPUs (AMD EPYC).", "vibrations by B3LYP-D4 in C-PCM water, in PySCF, 8 runs (29 atoms): 521 to 924 s each on 32 vCPUs (AMD EPYC, Intel Xeon).", "search by a learned potential (OrbMol-v2) plus a model of solvation, 3 runs (12 to 17 atoms): 86 to 428 s each on 16 vCPUs (AMD EPYC, Intel Xeon).", "relaxation of the lowest candidates by B3LYP-D4 in C-PCM water, in PySCF, 5 runs (7 to 17 atoms): 19 to 276 s each on 4 vCPUs (AMD EPYC).", "vibrations by B3LYP-D4 in C-PCM water, in PySCF, 3 runs (7 to 12 atoms): 32 to 187 s each on 4 vCPUs (AMD EPYC).", "vibrations by B3LYP-D4 in C-PCM water, in PySCF, 2 runs (13 to 17 atoms): 126 to 212 s each on 16 vCPUs (AMD EPYC).", "search by a learned potential (OrbMol-v2) plus a model of solvation, 2 runs (7 to 8 atoms): 22 to 161 s each on 4 vCPUs (AMD EPYC).", "def2-TZVPD single points in PySCF, in four functionals in SMD water, and in ωB97M-V also in C-PCM and a vacuum, 8 runs (29 atoms): 579 to 954 s each on 8 vCPUs (AMD EPYC, Intel Xeon).", "def2-TZVPD single points in PySCF, in four functionals in SMD water, and in ωB97M-V also in C-PCM and a vacuum, 5 runs (7 to 17 atoms): 45 to 331 s each on 4 vCPUs (AMD EPYC, Intel Xeon)."]}